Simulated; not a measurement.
{"formula": "La2Cu3Ga5", "space_group": "Ibam", "property": "relaxed structure and formation energy", "method": {"name": "r²SCAN", "program": "dft", "known_error": "On alloys and other crystals with few anions or none in our tests, it missed measured formation enthalpies by 0.05 eV per atom and volumes by 1.5% on average. Its competing phases and elements may have used any of our builds. Put on one zero, their energies agreed within 0.13 meV per atom in nine of ten, but about one magnetic run in fifty ended in another state."}, "notes": ["A learned potential took the relaxation's first steps, and DFT finished it. No distortion of lower symmetry was looked for, except any that an order of spins or orbitals brings, so the crystal may be unstable against one.", "The hull is built from a list of measured and predicted phases of these elements, in the same method. Most of those were relaxed by a learned potential and then loosely by DFT, which in a few left the potential's cell as it was.", "In our tests the cohesive energies of 22 transition metals missed by 0.4 eV per atom on average, and a compound carries its elements' errors in proportion.", "The states at the Fermi level are averaged over about 0.1 eV.", "A label such as Cu1 counts that element's sites, in the structure's order.", "The formation energy is relative to double hcp La, fcc Cu and α-Ga."], "caution": "Some of these results are doubtful; see the notes after them.", "values": {"formation_energy_eV_per_atom": -0.556, "energy_above_hull_meV_per_atom": 0, "cohesive_energy_eV_per_atom": 3.93, "band_gap_eV": 0.0, "states_at_fermi_level_per_eV_per_atom": 0.4, "unenhanced_sommerfeld_coefficient_mJ_per_K2_per_mol_of_atoms": 0.94, "density_g_per_cm3": 7.27, "volume_Å3_per_atom": 18.65, "magnetic_order": "none", "dimensions_of_bonding": 3, "is_polar": false, "nearest_neighbours_Å": {"Cu–Ga": 2.45, "La–Ga": 3.15}, "neighbours": {"La": "10 Ga at 3.15 to 3.34 Å and 6 Cu at 3.26 to 3.38 Å", "Cu1": "6 Ga (4 at 2.50 and 2 at 2.97 Å), 2 Cu at 3.01 Å and 4 La at 3.38 Å [distorted cuboctahedron]", "Cu2": "5 Ga (1 at 2.45 and 4 at 2.49 Å) and 4 La (1 at 3.26, 2 at 3.27 and 1 at 3.32 Å)", "Ga1": "4 Cu at 2.49 Å, 4 Ga (2 at 3.01 and 2 at 3.06 Å) and 4 La at 3.32 Å", "Ga2": "3 Cu (2 at 2.49 and 1 at 2.97 Å), 5 Ga (2 at 2.61, 2 at 3.01 and 1 at 3.06 Å) and 4 La (2 at 3.31 and 2 at 3.34 Å) [distorted cuboctahedron]", "Ga3": "3 Cu (1 at 2.45 and 2 at 2.50 Å), 2 Ga at 2.61 Å and 4 La (1 at 3.15, 2 at 3.24 and 1 at 3.30 Å)"}, "lowest_mixture_of_other_formulas": [{"formula": "LaCu9Ga4", "space_group": "I4/mcm", "share_of_atoms": 0.4, "formation_energy_eV_per_atom": -0.272, "structure_is_by_analogy": true}, {"formula": "LaGa2", "space_group": "P6/mmm", "share_of_atoms": 0.386, "formation_energy_eV_per_atom": -0.819, "structure_is_from": "the Materials Project"}, {"formula": "LaCuGa3", "space_group": "I4mm", "share_of_atoms": 0.214, "formation_energy_eV_per_atom": -0.608}], "energy_above_that_mixture_meV_per_atom": 0}, "structure": {"cell": {"a": 10.259, "b": 12.071, "c": 6.025}, "sites": [["La", "8j", 0.2457, 0.3726, 0], ["Cu", "4a", 0, 0, 0.25], ["Cu", "8j", 0.1225, 0.6268, 0], ["Ga", "4b", 0.5, 0, 0.25], ["Ga", "8g", 0, 0.2465, 0.25], ["Ga", "8j", 0.139, 0.1148, 0]], "relaxed_in": "r²SCAN", "before_relaxation": {"source": "a calculated one from the Alexandria database", "space_group": "Ibam", "cell": {"a": 10.314, "b": 12.155, "c": 6.083}, "sites": [["La", "8j", 0.2439, 0.3715, 0], ["Cu", "4a", 0, 0, 0.25], ["Cu", "8j", 0.1204, 0.6284, 0], ["Ga", "4b", 0.5, 0, 0.25], ["Ga", "8g", 0, 0.2431, 0.25], ["Ga", "8j", 0.1422, 0.1129, 0]]}}, "notes_on_the_results": {"notes": ["Learned potentials relaxed some other structures of this formula and put them higher, and DFT didn't calculate them, so one may still be lower. The nearest is in space group P-4m2, and is estimated to lie about 25 meV per atom higher.", "The relaxed crystal is itself among the listed phases, one from Alexandria.", "No lower state came from starting with parallel or opposed spins."]}, "run_times": {"relaxation_and_ground_state": ["The learned potential PET-MAD, first guess at the structure, which DFT may not use (20 atoms): 11 s on 4 vCPUs (AMD EPYC).", "r²SCAN single point, 2 runs (20 atoms): 30 s (96 k-points, light settings) and 34 s (32 k-points, spin-polarised) on 4 vCPUs (Intel Xeon).", "r²SCAN single point, 9 runs: from 12 s (20 atoms, 96 k-points, spin-polarised, light settings) to 38 s (40 atoms, 48 k-points, spin-polarised, light settings) on 16 vCPUs (AMD EPYC), summing to 2.8 min.", "r²SCAN relaxation, 2 runs (20 atoms): 19 s (256 k-points, 4 steps) and 20 s (96 k-points, 5 steps) on 16 vCPUs (AMD EPYC).", "r²SCAN single point with band energies (20 atoms, 144 k-points, bands at 122 k-points): 31 s on 16 vCPUs (AMD EPYC).", "Together these used 68 vCPU-minutes."]}}